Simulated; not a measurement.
{"formula": "CuAl2O4", "space_group": "Fd-3m", "property": "surface energy and work function", "of": {"face": "(1 1 1)", "termination": "half a plane of Al, with Cu at 0.58 Å beneath it as cut"}, "method": {"name": "r²SCAN on a slab", "program": "dft", "known_error": "In our r²SCAN tests on four faces of Fe and Ni, work functions were 0.25 to 1.0 eV too low, and Fe's mean surface energy matched measurement; other magnets' are untested."}, "notes": ["The slab was started in the crystal's magnetic order, and no other was tried at the face.", "The surface stress is rough: in our test on one face of a metal, it went from 0.8 to 1.9 N/m with the mesh and the thickness.", "The moments are sizes, for each element's outermost atoms, however deep those lie. Each is within a sphere whose radius is about 0.4 of its atom's shortest bond, so a change in that bond at the face changes the value by that alone.", "The cut leaves half of one plane on each side, and a face that ends in a whole plane can have very different values.", "The cut breaks 10.4 Al–O (1.90 Å) and 6.9 Cu–O (1.87 Å) bonds per nm², for the two new faces together.", "The slab is bare and stoichiometric. A learned potential (PET-OMat) chose its cut and starting positions, from which r²SCAN relaxed it. A reconstruction may have been missed, and no other thickness was tried.", "The remaining notes are on the crystal's structure and ground state.", "A real form can lie above another if it is made at high pressure or temperature. DFT can also misrank two forms, as r²SCAN puts rutile above anatase, and hcp Co above bcc.", "Without a U, r²SCAN can turn an insulating oxide or halide with moments into a metal.", "r²SCAN can give a metal moments that are too large, or that the real one lacks, and can choose the wrong order."], "caution": "The crystal's structure or ground state is in some doubt; see the notes after the results.", "structure": {"origin_choice": 2, "cell": {"a": 8.081}, "sites": [["Cu", "8a", 0.125, 0.125, 0.125], ["Al", "16d", 0.5, 0.5, 0.5], ["O", "32e", 0.2643, 0.2643, 0.2643]], "relaxed_in": "r²SCAN", "starting_structure": "a calculated one from the Materials Project", "slab": {"atoms": 84, "thickness_A": 13.7, "surface_cell": {"a": 5.77, "b": 9.99, "gamma": 90.0}}}, "values": {"surface_energy_J_per_m2": 2.11, "work_function_eV": 4.89, "tensile_surface_stress_averaged_over_directions_N_per_m": 0.7, "outer_atoms_move_out_from_slab_middle_A": {"Al": -0.1}, "moment_within_spheres_of_topmost_atoms_μB": {"Cu": 0.59}, "their_moment_within_spheres_in_the_crystal_μB": {"Cu": 0.69}}, "ground_state": {"method": "r²SCAN", "program": "dft", "energy_above_hull_meV_per_atom": 74, "magnetic_order": "antiferromagnetic", "kind_of_order_is_decided_in_this_method": false}, "notes_on_the_results": {"notes": ["Another cut of this face gives 2.11 J/m², as the mean of its two sides.", "The remaining notes are on the crystal's structure and ground state.", "Another structure of this formula, one from the Materials Project in space group Cm, lies 8 meV per atom below the crystal.", "The magnetic order is undecided, since the lowest states are too close to rank with confidence.", "A distortion to a lower symmetry strains the crystal by up to 1.9% and shifts atoms by up to 0.05 Å, which is averaged out in the structure that is given."]}, "run_times": {"this_property": ["The learned potential PET-OMat, first guess at the structure, which DFT may not use (14 atoms): 12 s on 4 vCPUs (AMD EPYC).", "The learned potential PET-OMat, screening and relaxations of candidate slabs, 4 runs: from 96 s (at most 96 atoms, 1 face) to 11 min (at most 200 atoms, 1 face) on 16 vCPUs, summing to 25 min.", "r²SCAN relaxation in a fixed cell, with its SCF unconverged, 3 runs (spin-polarised, cell with vacuum): from 8.0 min (42 atoms, 49 k-points) to 23 min (84 atoms, 28 k-points) on 16 vCPUs, summing to 49 min.", "r²SCAN relaxation in a fixed cell, 3 runs (spin-polarised, cell with vacuum): from 41 min (42 atoms, 49 k-points, 11 steps) to 3.8 h (84 atoms, 28 k-points, 8 steps) on 32 vCPUs (AMD EPYC), summing to 5.2 h.", "r²SCAN relaxation in a fixed cell, 3 runs (spin-polarised, cell with vacuum): from 12 min (42 atoms, 49 k-points, 7 steps) to 85 min (84 atoms, 25 k-points, 12 steps) on 16 vCPUs, summing to 2.6 h.", "r²SCAN single point, 11 runs (spin-polarised): from 84 s (14 atoms, 1,500 k-points) to 68 min (84 atoms, 60 k-points, cell with vacuum) on 16 vCPUs, summing to 2.5 h.", "r²SCAN single point (84 atoms, 49 k-points, spin-polarised, cell with vacuum): 85 min on 32 vCPUs (AMD EPYC).", "r²SCAN single point, with its SCF unconverged, 2 runs (84 atoms, spin-polarised, cell with vacuum): 1.7 h (49 k-points) and 2.7 h (60 k-points) on 16 vCPUs.", "r²SCAN single point, out of memory (84 atoms, 60 k-points, spin-polarised, cell with vacuum): 14 s on 32 vCPUs (AMD EPYC).", "Together these used 384 vCPU-hours.", "These runs were for 6 cuts of its faces together."]}}